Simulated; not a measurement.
{"formula": "Sc6ZrSn", "space_group": "P4/mmm", "property": "magnetic ground state among collinear orders", "method": {"name": "r²SCAN", "program": "dft", "known_error": "On metals with no moment on V to Ni or in an f shell in our tests, it told rightly whether a magnet has a net moment or is an antiferromagnet in 4 of 7, gave moments to 7 of 18 that have no magnetic order, and made weak magnets' moments several times too large. Its competing phases and elements may have used any of our builds. Put on one zero, their energies agreed within 0.13 meV per atom in nine of ten, but about one magnetic run in fifty ended in another state."}, "notes": ["The moments are spins alone, and a site's is that within a sphere whose radius is about 0.4 of its atom's shortest bond.", "A label such as Sc2 counts that element's sites, in the structure's order.", "The values with spin–orbit coupling rest on a further run, with no atom moved and the spins started along c. All the others leave it out."], "caution": "Some of these results are doubtful; see the notes after them.", "values": {"magnetic_order": "antiferromagnetic", "kind_of_order_is_decided_in_this_method": true, "net_moment_μB_per_formula_unit": 0.0, "site_moments_μB": {"Sc2": [0.38, -0.38, 0.0]}, "with_spin_orbit": {"sizes_of_spin_moments_μB": {"Sc": {"from": 0.0, "to": 0.38}}}, "without_it_on_the_same_k_points": {"sizes_of_spin_moments_μB": {"Sc": {"from": 0.0, "to": 0.38}}}, "list_of_orders": [{"order": "spins opposed in all of the Sc2–Sc2 pairs at 3.18 Å and 2/3 at 4.50 Å", "energy_meV_per_magnetic_atom": -3.1}, {"order": "the ground state's order (spins opposed in 1/3 of the Sc2–Sc2 pairs at 4.50 Å)", "energy_meV_per_magnetic_atom": -0.6}, {"order": "parallel spins", "energy_meV_per_magnetic_atom": 0}]}, "structure": {"cell": {"a": 6.537, "c": 4.468}, "sites": [["Sc", "2e", 0, 0.5, 0.5], ["Sc", "4j", 0.2446, 0.2446, 0], ["Zr", "1b", 0, 0, 0.5], ["Sn", "1d", 0.5, 0.5, 0.5]], "relaxed_in": "r²SCAN", "starting_structure": "a calculated one from the Alexandria database"}, "ground_state": {"method": "r²SCAN", "program": "dft", "energy_above_hull_meV_per_atom": 95}, "notes_on_the_results": {"notes": ["By their coarse meshes of k-points, the list's energies can be several meV off.", "Spins are parallel out to 4.47 Å, and opposed in all of the Sc2–Sc2 pairs at 4.52 Å and in all at 4.62 Å. The spins form alternating (100) layers, 3.3 Å apart. DFT often gives a metal weak moments that the real one lacks, so this one's may not be real.", "This is the lowest state found from 20 collinear starts. The list's distances and energies, per magnetic atom, are from rougher runs with fewer k-points, on the structure relaxed from parallel spins. With the two compared states relaxed and with the full k-points, this state lies 11.2 meV per magnetic atom below parallel spins. The order that is lowest in the list ends 7.7 meV per magnetic atom above this one. The list leaves out further states, from +0.9 up. The atoms that count as magnetic here are 1/3 of the Sc.", "In its magnetic order, a distortion strains the crystal by up to 2.5% and shifts atoms by up to 0.03 Å, which is averaged out in the structure that is given."]}}